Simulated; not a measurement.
{"material": "amorphous La₀.₉Al₀.₁O₀.₉₁N₀.₃₉ on Si", "family": "amorphous insulators on silicon, germanium and other cubic channels", "design": {"channel": "Si", "host": "La", "guest": "Al", "share": 0.1, "nitrogen": 0.3}, "what": "one periodic stack of amorphous La₀.₉Al₀.₁O₀.₉₁N₀.₃₉ and Si(001), with two interfaces", "formula": "Al5La41N22O52Si88", "method": "A stack is periodic, with two abrupt interfaces on Si(001), and has no native oxide, interlayer, hydrogen or fixed charge. The insulator has just enough extra anions to take the electrons of the faces' cut bonds. The insulator was melted and quenched between the faces by the learned potential PET-MAD, with every mass set to 25 u, under restraints that keep the channel whole, its back bonds free of anions, the anions apart and the film unpolarised. Then r²SCAN relaxed it for up to about eight steps at one k-point, with the channel's inner planes held, and lined up the two sides by the potentials at their atoms. The insulator's edges are medians over 6 cells of the glass alone, which PET-MAD quenched and r²SCAN relaxed. They are from PBE0 with 1/ε∞ of exact exchange, in one snapshot of PET-MAD's zero-point and 300 K vibrations. The channel's edges are HSE06's at r²SCAN's lattice, with the valence edge raised as spin–orbit coupling raises r²SCAN's. The code is our DFT code, but for the channel's lattice and spin–orbit shift and the glass's ε∞, which are VASP's.", "check_against_measurements": {"summary": "This method failed its check, against internal photoemission from one group on 12 channels and photoemission from seven groups on silicon. Between channels, a change in the insulator's conduction edge over the channel's valence edge was 0.68 eV off (root mean square), where 0.5 was allowed and predicting no change gives 0.70. A change of insulator was 0.69 eV off for electrons, against 0.64, and 0.87 for holes, against 0.92. Without silica, both were about twice as far off as predicting no change. Against internal photoemission, the conduction edges of insulators other than silica lay 0.5 eV too low on silicon, on average, and 0.5 eV too high on germanium. Barriers for holes were 0.7 eV too high on average, and Al₂O₃'s and HfO₂'s on silicon 0.9 to 2.3 eV too high. Nine of the alloy channels weren't compared, SiGe among them. The channel's gap, which the barrier for electrons subtracts, is unchecked, as are the density, the permittivity and the bonds.", "properties": {}}, "caveats": ["The potential feels no long-range field, and it sets where the ions near the interface end up, and so the interface's dipole. Melting eight pairs again in r²SCAN moved their mean barriers by up to 0.7 eV, and the standard errors leave that out.", "A stack has a gap if r²SCAN gives it over 0.3 eV at its one k-point. The others are averaged in, and the mean is unsound if they are the majority.", "By our own rule, a cell is partly crystallised if its cations' strongest Bragg peak is over half a perfect crystal's. Glassy ones have 0.15 to 0.4 of it, and some lie between.", "The hybrid's gaps of these glasses can miss those of real films by about 2 eV either way. Silica's is 9.9 eV against a measured 8.9 (Afanas'ev and Stesmans, 2000)."], "against_photoemission": "This very pair wasn't compared. In the check's AlLaO₃ on Si, the insulator's conduction edge over the channel's valence edge is within 0.1 eV of one group's measured value, and the barrier for holes is 0.36 eV above what follows from that group's gap of the insulator. Nitrogen moves the valence edge, and this design may miss by another amount.", "this_stack": {"electron_barrier_ev": 1.256, "hole_barrier_ev": 0.725, "r2scan_gap_at_one_k_point_ev": 0.356}, "mean_of_all_stacks": {"electron_barrier_ev": 0.643, "hole_barrier_ev": 1.344, "percent_with_a_gap": 100.0}, "partly_crystallised": false, "strongest_bragg_peak_of_the_cations": 0.286, "mean_atom_of_the_channel_faces": {"bonds_to_insulator_anions": 1.938, "bonds_to_insulator_cations": 0.062, "bonds_along_the_face": 0.0, "share_with_under_four_bonds": 0.125}, "largest_force_left_ev_angstrom": 0.168, "quench_ps": 14.1, "structure_from_learned_potential": {"lattice_angstrom": [[10.88, 0.0, 0.0], [0.0, 10.88, 0.0], [0.0, 0.0, 33.633]], "sites_fractional": [["Si", 0.9503, 0.9433, 0.4136], ["Si", 0.3029, 0.2982, 0.4074], ["Si", 0.9879, 0.4772, 0.4034], ["Si", 0.28, 0.777, 0.4056], ["Si", 0.5093, 0.968, 0.4158], ["Si", 0.7678, 0.2653, 0.3954], ["Si", 0.5206, 0.5131, 0.401], ["Si", 0.737, 0.7261, 0.4017], ["Si", 0.1407, 0.3768, 0.364], ["Si", 0.3918, 0.1246, 0.3721], ["Si", 0.1193, 0.875, 0.3696], ["Si", 0.3804, 0.6315, 0.3635], ["Si", 0.6289, 0.3804, 0.3589], ["Si", 0.8802, 0.109, 0.3644], ["Si", 0.623, 0.8678, 0.364], ["Si", 0.8789, 0.6194, 0.3632], ["Si", 0.0052, 0.2463, 0.3252], ["Si", 0.2509, 0.0052, 0.3287], ["Si", 0.004, 0.7509, 0.3249], ["Si", 0.2537, 0.5061, 0.3231], ["Si", 0.4986, 0.2466, 0.3244], ["Si", 0.7467, 0.9972, 0.3239], ["Si", 0.5, 0.7526, 0.3221], ["Si", 0.7556, 0.5033, 0.3209], ["Si", 0.125, 0.125, 0.283], ["Si", 0.375, 0.375, 0.283], ["Si", 0.125, 0.625, 0.283], ["Si", 0.375, 0.875, 0.283], ["Si", 0.625, 0.125, 0.283], ["Si", 0.875, 0.375, 0.283], ["Si", 0.625, 0.625, 0.283], ["Si", 0.875, 0.875, 0.283], ["Si", 0.0, 0.0, 0.2426], ["Si", 0.25, 0.25, 0.2426], ["Si", 0.0, 0.5, 0.2426], ["Si", 0.25, 0.75, 0.2426], ["Si", 0.5, 0.0, 0.2426], ["Si", 0.75, 0.25, 0.2426], ["Si", 0.5, 0.5, 0.2426], ["Si", 0.75, 0.75, 0.2426], ["Si", 0.125, 0.375, 0.2022], ["Si", 0.375, 0.125, 0.2022], ["Si", 0.125, 0.875, 0.2022], ["Si", 0.375, 0.625, 0.2022], ["Si", 0.625, 0.375, 0.2022], ["Si", 0.875, 0.125, 0.2022], ["Si", 0.625, 0.875, 0.2022], ["Si", 0.875, 0.625, 0.2022], ["Si", 0.0, 0.25, 0.1617], ["Si", 0.25, 0.0, 0.1617], ["Si", 0.0, 0.75, 0.1617], ["Si", 0.25, 0.5, 0.1617], ["Si", 0.5, 0.25, 0.1617], ["Si", 0.75, 0.0, 0.1617], ["Si", 0.5, 0.75, 0.1617], ["Si", 0.75, 0.5, 0.1617], ["Si", 0.125, 0.125, 0.1213], ["Si", 0.375, 0.375, 0.1213], ["Si", 0.125, 0.625, 0.1213], ["Si", 0.375, 0.875, 0.1213], ["Si", 0.625, 0.125, 0.1213], ["Si", 0.875, 0.375, 0.1213], ["Si", 0.625, 0.625, 0.1213], ["Si", 0.875, 0.875, 0.1213], ["Si", 0.0024, 1.0, 0.0816], ["Si", 0.2534, 0.2484, 0.0809], ["Si", 0.0019, 0.4981, 0.0803], ["Si", 0.2527, 0.747, 0.08], ["Si", 0.5023, 0.9998, 0.0801], ["Si", 0.7495, 0.2501, 0.0795], ["Si", 0.4987, 0.4995, 0.0803], ["Si", 0.7507, 0.75, 0.0815], ["Si", 0.127, 0.3708, 0.04], ["Si", 0.3846, 0.131, 0.0396], ["Si", 0.1272, 0.8736, 0.0413], ["Si", 0.3767, 0.6242, 0.0373], ["Si", 0.6196, 0.3723, 0.0394], ["Si", 0.8868, 0.1314, 0.0405], ["Si", 0.6307, 0.876, 0.0393], ["Si", 0.8749, 0.6246, 0.0413], ["Si", 0.0314, 0.228, 0.9965], ["Si", 0.2438, 0.0146, 0.0035], ["Si", 0.9794, 0.7691, 0.002], ["Si", 0.2648, 0.4739, 0.9989], ["Si", 0.4828, 0.2751, 0.9926], ["Si", 0.7871, 0.9847, 0.0034], ["Si", 0.5346, 0.723, 0.9989], ["Si", 0.7332, 0.5129, 0.0027], ["La", 0.7787, 0.3039, 0.658], ["La", 0.26, 0.7389, 0.9447], ["O", 0.001, 0.3491, 0.8014], ["N", 0.9384, 0.3617, 0.7019], ["N", 0.4183, 0.4031, 0.4252], ["O", 0.7491, 0.1556, 0.8789], ["La", 0.8553, 0.9524, 0.6792], ["O", 0.8792, 0.8751, 0.9869], ["N", 0.4987, 0.7168, 0.8206], ["O", 0.0067, 0.272, 0.9513], ["O", 0.7359, 0.6829, 0.506], ["N", 0.3653, 0.6397, 0.8968], ["La", 0.6879, 0.3416, 0.9107], ["La", 0.9852, 0.4935, 0.9326], ["La", 0.5359, 0.5016, 0.802], ["N", 0.4896, 0.618, 0.6159], ["O", 0.1324, 0.1148, 0.9898], ["O", 0.7923, 0.4456, 0.9645], ["Al", 0.78, 0.949, 0.5995], ["La", 0.4661, 0.5043, 0.6864], ["O", 0.7504, 0.5221, 0.7827], ["La", 0.8706, 0.5555, 0.7245], ["N", 0.3839, 0.8771, 0.4283], ["La", 0.4163, 0.1828, 0.6311], ["O", 0.2018, 0.1981, 0.7533], ["O", 0.2859, 0.3929, 0.6122], ["La", 0.1812, 0.6968, 0.7052], ["La", 0.4636, 0.8435, 0.7641], ["Al", 0.6134, 0.6064, 0.4811], ["N", 0.5888, 0.0112, 0.4567], ["La", 0.7765, 0.9315, 0.4859], ["O", 0.2044, 0.5144, 0.9566], ["La", 0.2508, 0.5029, 0.468], ["O", 0.768, 0.1436, 0.7111], ["O", 0.1893, 0.1654, 0.8625], ["O", 0.3897, 0.9916, 0.5982], ["O", 0.8856, 0.3886, 0.8803], ["O", 0.8659, 0.8172, 0.8283], ["O", 0.0376, 0.5007, 0.4482], ["La", 0.1528, 0.9818, 0.5975], ["O", 0.6725, 0.9224, 0.8971], ["N", 0.3115, 0.4795, 0.8249], ["N", 0.403, 0.7249, 0.7052], ["N", 0.012, 0.9769, 0.7247], ["Al", 0.0159, 0.7435, 0.6246], ["O", 0.0166, 0.6225, 0.5877], ["N", 0.1992, 0.1355, 0.6462], ["O", 0.1629, 0.8505, 0.8912], ["N", 0.5299, 0.0505, 0.7889], ["O", 0.4933, 0.7812, 0.9564], ["La", 0.0297, 0.867, 0.7852], ["La", 0.5815, 0.6925, 0.8876], ["O", 0.5545, 0.2991, 0.6678], ["La", 0.2645, 0.6971, 0.8384], ["O", 0.5544, 0.4576, 0.874], ["N", 0.1902, 0.7763, 0.6335], ["La", 0.2315, 0.0561, 0.477], ["La", 0.5594, 0.1833, 0.7307], ["La", 0.5152, 0.0064, 0.9526], ["O", 0.2426, 0.7147, 0.4502], ["O", 0.9415, 0.6981, 0.6708], ["La", 0.1363, 0.3056, 0.5611], ["La", 0.7103, 0.9874, 0.8261], ["O", 0.2373, 0.4865, 0.5332], ["La", 0.2218, 0.0325, 0.7084], ["O", 0.4047, 0.1669, 0.5003], ["La", 0.9492, 0.1932, 0.7488], ["N", 0.6302, 0.6158, 0.4251], ["La", 0.7937, 0.2303, 0.5639], ["La", 0.9369, 0.7866, 0.8937], ["O", 0.9573, 0.3469, 0.5236], ["La", 0.1191, 0.3388, 0.661], ["La", 0.7213, 0.6384, 0.6249], ["O", 0.1398, 0.1101, 0.5365], ["O", 0.4602, 0.661, 0.4919], ["La", 0.1467, 0.0481, 0.9164], ["N", 0.7401, 0.4599, 0.581], ["O", 0.6341, 0.6166, 0.9858], ["O", 0.8921, 0.0805, 0.8057], ["O", 0.6785, 0.8586, 0.632], ["N", 0.5257, 0.2235, 0.9477], ["N", 0.0596, 0.6392, 0.7683], ["N", 0.9877, 0.0179, 0.4565], ["La", 0.453, 0.8302, 0.6453], ["O", 0.441, 0.0472, 0.6902], ["O", 0.7175, 0.9801, 0.5527], ["La", 0.2615, 0.6029, 0.5924], ["O", 0.7888, 0.098, 0.6241], ["O", 0.9793, 0.3015, 0.6085], ["O", 0.8807, 0.3675, 0.4096], ["O", 0.7002, 0.5238, 0.6796], ["O", 0.606, 0.448, 0.4979], ["O", 0.336, 0.896, 0.5126], ["La", 0.5721, 0.2464, 0.466], ["La", 0.3447, 0.4335, 0.8919], ["N", 0.2575, 0.9138, 0.7829], ["N", 0.3018, 0.9647, 0.9599], ["La", 0.9071, 0.5473, 0.8284], ["O", 0.2144, 0.2683, 0.447], ["O", 0.5635, 0.2288, 0.5714], ["N", 0.8379, 0.8326, 0.4239], ["O", 0.0279, 0.7107, 0.9604], ["O", 0.7699, 0.1776, 0.4969], ["O", 0.7945, 0.6301, 0.892], ["La", 0.4996, 0.0239, 0.5401], ["Al", 0.7806, 0.0362, 0.9125], ["O", 0.9358, 0.0091, 0.9036], ["La", 0.1879, 0.4264, 0.7708], ["La", 0.3132, 0.1054, 0.8076], ["La", 0.9667, 0.2147, 0.8545], ["O", 0.7393, 0.0539, 0.9629], ["O", 0.2351, 0.4927, 0.6999], ["La", 0.9477, 0.2325, 0.4647], ["La", 0.8822, 0.5491, 0.5358], ["Al", 0.3748, 0.7874, 0.4767], ["N", 0.9383, 0.8907, 0.6106], ["La", 0.5333, 0.4414, 0.5639], ["O", 0.4759, 0.3845, 0.747], ["O", 0.0625, 0.6059, 0.8773], ["O", 0.3721, 0.3773, 0.9848]]}, "structure_after_r2scan": {"lattice_angstrom": [[10.88, 0.0, 0.0], [0.0, 10.88, 0.0], [0.0, 0.0, 33.633]], "sites_fractional": [["Si", 0.9415, 0.9459, 0.4128], ["Si", 0.2981, 0.2997, 0.4083], ["Si", 0.9801, 0.4754, 0.4037], ["Si", 0.2708, 0.7749, 0.4044], ["Si", 0.503, 0.9622, 0.417], ["Si", 0.757, 0.2643, 0.3983], ["Si", 0.5127, 0.511, 0.4004], ["Si", 0.7295, 0.7248, 0.402], ["Si", 0.1353, 0.3756, 0.3638], ["Si", 0.3877, 0.1238, 0.3717], ["Si", 0.1131, 0.8762, 0.3687], ["Si", 0.3735, 0.6309, 0.3626], ["Si", 0.6269, 0.379, 0.3586], ["Si", 0.8715, 0.1116, 0.3646], ["Si", 0.617, 0.8712, 0.3632], ["Si", 0.8752, 0.6185, 0.3626], ["Si", 0.0015, 0.2439, 0.3255], ["Si", 0.2489, 0.0038, 0.3283], ["Si", 0.001, 0.7497, 0.3247], ["Si", 0.2505, 0.5031, 0.3229], ["Si", 0.4972, 0.2458, 0.3244], ["Si", 0.7453, 0.9961, 0.3236], ["Si", 0.4977, 0.7504, 0.3221], ["Si", 0.7524, 0.5017, 0.3209], ["Si", 0.125, 0.125, 0.283], ["Si", 0.375, 0.375, 0.283], ["Si", 0.125, 0.625, 0.283], ["Si", 0.375, 0.875, 0.283], ["Si", 0.625, 0.125, 0.283], ["Si", 0.875, 0.375, 0.283], ["Si", 0.625, 0.625, 0.283], ["Si", 0.875, 0.875, 0.283], ["Si", 0.0, 0.0, 0.2426], ["Si", 0.25, 0.25, 0.2426], ["Si", 0.0, 0.5, 0.2426], ["Si", 0.25, 0.75, 0.2426], ["Si", 0.5, 0.0, 0.2426], ["Si", 0.75, 0.25, 0.2426], ["Si", 0.5, 0.5, 0.2426], ["Si", 0.75, 0.75, 0.2426], ["Si", 0.125, 0.375, 0.2022], ["Si", 0.375, 0.125, 0.2022], ["Si", 0.125, 0.875, 0.2022], ["Si", 0.375, 0.625, 0.2022], ["Si", 0.625, 0.375, 0.2022], ["Si", 0.875, 0.125, 0.2022], ["Si", 0.625, 0.875, 0.2022], ["Si", 0.875, 0.625, 0.2022], ["Si", 0.0, 0.25, 0.1617], ["Si", 0.25, 0.0, 0.1617], ["Si", 0.0, 0.75, 0.1617], ["Si", 0.25, 0.5, 0.1617], ["Si", 0.5, 0.25, 0.1617], ["Si", 0.75, 0.0, 0.1617], ["Si", 0.5, 0.75, 0.1617], ["Si", 0.75, 0.5, 0.1617], ["Si", 0.125, 0.125, 0.1213], ["Si", 0.375, 0.375, 0.1213], ["Si", 0.125, 0.625, 0.1213], ["Si", 0.375, 0.875, 0.1213], ["Si", 0.625, 0.125, 0.1213], ["Si", 0.875, 0.375, 0.1213], ["Si", 0.625, 0.625, 0.1213], ["Si", 0.875, 0.875, 0.1213], ["Si", 0.0015, 0.001, 0.0815], ["Si", 0.2519, 0.2492, 0.0813], ["Si", 0.0006, 0.4991, 0.0808], ["Si", 0.2515, 0.748, 0.0802], ["Si", 0.5011, 0.0004, 0.0804], ["Si", 0.749, 0.2506, 0.0799], ["Si", 0.4981, 0.4998, 0.0806], ["Si", 0.7499, 0.7507, 0.0821], ["Si", 0.125, 0.3721, 0.0409], ["Si", 0.3833, 0.1318, 0.0401], ["Si", 0.1261, 0.8743, 0.0412], ["Si", 0.3755, 0.6251, 0.038], ["Si", 0.6184, 0.3721, 0.0399], ["Si", 0.884, 0.1321, 0.0404], ["Si", 0.6287, 0.8757, 0.0403], ["Si", 0.8729, 0.6252, 0.0421], ["Si", 0.03, 0.2296, 0.9971], ["Si", 0.2421, 0.0168, 0.0036], ["Si", 0.9753, 0.77, 0.0027], ["Si", 0.2639, 0.4748, 0.0001], ["Si", 0.4807, 0.2757, 0.9937], ["Si", 0.7819, 0.9844, 0.0041], ["Si", 0.5313, 0.726, 0.9995], ["Si", 0.7299, 0.5155, 0.0037], ["La", 0.7739, 0.3133, 0.658], ["La", 0.2523, 0.7427, 0.9455], ["O", 0.9925, 0.3534, 0.8023], ["N", 0.9315, 0.3725, 0.7031], ["N", 0.4109, 0.4045, 0.4243], ["O", 0.739, 0.1628, 0.8807], ["La", 0.8479, 0.9554, 0.6794], ["O", 0.8758, 0.8761, 0.9877], ["N", 0.4851, 0.7251, 0.8208], ["O", 0.0072, 0.2745, 0.9519], ["O", 0.7193, 0.6951, 0.5023], ["N", 0.3535, 0.6447, 0.897], ["La", 0.6802, 0.3514, 0.9109], ["La", 0.9829, 0.4965, 0.9334], ["La", 0.5248, 0.5112, 0.8012], ["N", 0.4749, 0.6227, 0.6158], ["O", 0.1299, 0.1159, 0.9908], ["O", 0.7898, 0.4498, 0.9653], ["Al", 0.7673, 0.9552, 0.6001], ["La", 0.4593, 0.5074, 0.6856], ["O", 0.7398, 0.5356, 0.783], ["La", 0.8606, 0.5645, 0.725], ["N", 0.3763, 0.8722, 0.4266], ["La", 0.4057, 0.1841, 0.6289], ["O", 0.1821, 0.2124, 0.7454], ["O", 0.2778, 0.3886, 0.6125], ["La", 0.1734, 0.7022, 0.7027], ["La", 0.447, 0.855, 0.7654], ["Al", 0.6003, 0.6094, 0.4796], ["N", 0.5834, 0.9977, 0.4578], ["La", 0.7709, 0.9277, 0.4869], ["O", 0.2006, 0.5162, 0.9584], ["La", 0.236, 0.5021, 0.4699], ["O", 0.7585, 0.1505, 0.7111], ["O", 0.1857, 0.1734, 0.8633], ["O", 0.3816, 0.9868, 0.5974], ["O", 0.878, 0.3938, 0.8816], ["O", 0.8615, 0.8235, 0.829], ["O", 0.0258, 0.5034, 0.4484], ["La", 0.1415, 0.9802, 0.5963], ["O", 0.6684, 0.9265, 0.8966], ["N", 0.3002, 0.4868, 0.8247], ["N", 0.3897, 0.7367, 0.7052], ["N", 0.0035, 0.9788, 0.725], ["Al", 0.9899, 0.7531, 0.6233], ["O", 0.9326, 0.6439, 0.5877], ["N", 0.1906, 0.1329, 0.6443], ["O", 0.1524, 0.8547, 0.8921], ["N", 0.5178, 0.0612, 0.7895], ["O", 0.4888, 0.7847, 0.9574], ["La", 0.0237, 0.8702, 0.7848], ["La", 0.5717, 0.6985, 0.887], ["O", 0.5391, 0.3054, 0.6659], ["La", 0.2537, 0.7036, 0.8394], ["O", 0.5449, 0.4616, 0.8729], ["N", 0.1622, 0.7636, 0.6298], ["La", 0.2147, 0.0526, 0.4774], ["La", 0.5505, 0.1899, 0.7289], ["La", 0.508, 0.0116, 0.9481], ["O", 0.23, 0.712, 0.4481], ["O", 0.9112, 0.7145, 0.67], ["La", 0.1188, 0.3079, 0.5642], ["La", 0.7006, 0.9953, 0.8265], ["O", 0.211, 0.4912, 0.5342], ["La", 0.2125, 0.0351, 0.7073], ["O", 0.3939, 0.1524, 0.4962], ["La", 0.9399, 0.1995, 0.7491], ["N", 0.621, 0.6171, 0.4233], ["La", 0.7737, 0.2281, 0.5638], ["La", 0.9251, 0.7924, 0.8947], ["O", 0.9395, 0.3424, 0.5247], ["La", 0.1153, 0.336, 0.6651], ["La", 0.7248, 0.6406, 0.6246], ["O", 0.1271, 0.1131, 0.5361], ["O", 0.4449, 0.6552, 0.4896], ["La", 0.1405, 0.0518, 0.9163], ["N", 0.7215, 0.451, 0.5813], ["O", 0.6303, 0.6185, 0.9867], ["O", 0.8791, 0.0911, 0.8067], ["O", 0.6711, 0.8599, 0.6321], ["N", 0.5255, 0.2265, 0.9489], ["N", 0.0552, 0.6435, 0.7675], ["N", 0.9802, 0.0163, 0.456], ["La", 0.4548, 0.8385, 0.646], ["O", 0.4336, 0.0523, 0.6886], ["O", 0.7043, 0.9743, 0.5528], ["La", 0.267, 0.6031, 0.5944], ["O", 0.7642, 0.1049, 0.6229], ["O", 0.9699, 0.3111, 0.6128], ["O", 0.8761, 0.3648, 0.4094], ["O", 0.6942, 0.526, 0.6796], ["O", 0.6072, 0.4539, 0.4972], ["O", 0.3189, 0.889, 0.5114], ["La", 0.5661, 0.2423, 0.4699], ["La", 0.3343, 0.4378, 0.8901], ["N", 0.248, 0.9343, 0.7823], ["N", 0.298, 0.9689, 0.9595], ["La", 0.8944, 0.552, 0.8297], ["O", 0.2073, 0.2705, 0.4469], ["O", 0.5465, 0.2265, 0.5643], ["N", 0.8298, 0.8335, 0.4207], ["O", 0.0219, 0.7109, 0.9611], ["O", 0.7587, 0.1687, 0.4971], ["O", 0.7816, 0.6346, 0.8916], ["La", 0.487, 0.0133, 0.5387], ["Al", 0.7738, 0.0422, 0.9133], ["O", 0.9286, 0.0157, 0.9046], ["La", 0.1747, 0.4395, 0.7702], ["La", 0.3025, 0.126, 0.8052], ["La", 0.9585, 0.2206, 0.8553], ["O", 0.7316, 0.0516, 0.9638], ["O", 0.2287, 0.5014, 0.6979], ["La", 0.9367, 0.231, 0.4666], ["La", 0.8544, 0.5452, 0.533], ["Al", 0.3609, 0.7838, 0.4753], ["N", 0.9289, 0.9099, 0.6115], ["La", 0.5228, 0.4442, 0.5641], ["O", 0.4672, 0.3895, 0.7467], ["O", 0.0503, 0.6108, 0.8783], ["O", 0.3706, 0.3782, 0.9862]]}, "definitions": "The barrier for holes is the channel's valence edge less the insulator's, and that for electrons is the insulator's conduction edge less the channel's. By our own rule, the glass's valence edge passes over one filled level for every 20 anions, which in oxides usually puts it 0.2 to 0.7 eV under the highest, and with nitrogen can put it further. Its conduction edge passes over up to as many empty levels that are spread over fewer than ten atoms.", "run_times": ["r²SCAN and HSE06 on the channel's crystal in our DFT code (8 atoms): 26 s on 16 vCPUs (Intel Xeon).", "melt, quench and vibrations of the glass with PET-MAD, 6 runs (92 atoms): 1,644 to 2,955 s each on 4 vCPUs (AMD EPYC).", "r²SCAN relaxation of the glass in our DFT code, 6 runs (92 atoms): 288 to 841 s each on 16 vCPUs (AMD EPYC, Intel Xeon).", "levels of the glass in our DFT code, once with HSE06 and twice with dielectric-dependent PBE0, 6 runs (92 atoms): 302 to 746 s each on 16 vCPUs (AMD EPYC, Intel Xeon).", "melt and quench of the insulator on the channel with PET-MAD, 10 runs (208 atoms): 498 to 1,017 s each on 16 vCPUs (AMD EPYC, Intel Xeon).", "r²SCAN relaxation of the stack in our DFT code, 10 runs (208 atoms): 173 to 416 s each on 16 vCPUs (AMD EPYC, Intel Xeon)."]}